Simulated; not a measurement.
{"formula": "La5Pt6", "space_group": "Cmmm", "property": "Bader charges", "method": {"name": "r²SCAN, with Bader's analysis of the density", "program": "our DFT code", "known_error": "In our tests on over 100 crystals, our DFT code's and VASP's mean charges of an element differed by 0.01 e in the median, and by about 0.3 e at most, in perchlorates, where our DFT code's match a calculation with all the electrons."}, "notes": ["Sites are numbered by element in the order of the structure's list, and are given only where an element's atoms differ by 0.05 e or more.", "A Bader charge is not an oxidation state: in a salt it's usually smaller, and in an alloy it also counts how the atoms share the space.", "Our own script averages the atoms' charges, and gives any maximum of the density on a bond between two like atoms of a non-metal or metalloid to those atoms.", "Electrons between the atoms, as in an electride, count as an atom's unless the density has a maximum there.", "The values leave out spin–orbit coupling."], "values": {"mean_charges_e": {"La": 1.56, "Pt": -1.3}, "charges_of_unlike_sites_e": {"La1": 1.72, "La2": 1.53, "La3": 1.51, "Pt1": -1.46, "Pt2": -1.35, "Pt3": -1.09}, "mean_basin_volumes_Å3": {"La": 21.5, "Pt": 27.5}}, "structure": {"cell": {"a": 4.3, "b": 31.41, "c": 4.034}, "sites": [["La", "2a", 0, 0, 0], ["La", "4i", 0, 0.3847, 0], ["La", "4j", 0, 0.199, 0.5], ["Pt", "4i", 0, 0.2833, 0], ["Pt", "4j", 0, 0.1012, 0.5], ["Pt", "4j", 0, 0.4579, 0.5]], "relaxed_in": "r²SCAN", "starting_structure": "a calculated one from the Alexandria database"}, "ground_state": {"method": "r²SCAN", "program": "our DFT code", "energy_above_hull_meV_per_atom": 14, "magnetic_order": "none"}, "run_times": {"this_property": ["Our DFT code, r²SCAN single point with Bader charges (11 atoms, 324 k-points): 45 s on 4 vCPUs (AMD EPYC)."]}}